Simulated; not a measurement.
{"material": "amorphous Ga₀.₅Hf₀.₅O₁.₅N₀.₁₇ on GaN", "family": "amorphous insulators on GaN and silicon carbide", "design": {"channel": "GaN", "host": "Hf", "guest": "Ga", "share": 0.5, "nitrogen": 0.1}, "what": "one cell of amorphous Ga₀.₅Hf₀.₅O₁.₅N₀.₁₇", "formula": "Ga21Hf21N7O63", "method": "Quenched from the melt with the learned potential PET-MAD, which also gave the vibrations, and relaxed with its cell in r²SCAN (our DFT code). The gap with vibrations is from one snapshot, so its difference from the gap at rest is noisy. A gap is at Γ. It passes over one filled level for every 20 anions, and up to as many empty ones that are spread over fewer than ten atoms. The optical permittivity is from r²SCAN in VASP.", "check_against_measurements": {"summary": "Barriers for holes were compared with 18 photoemission values from three groups, mostly of simple oxides on GaN. A change of insulator within one group's values was 0.63 eV off, against 1.03 eV for predicting no change, but among the metal oxides alone it was hardly better than predicting no change. Barriers for electrons failed the same check (1.6 eV off, no better than no change), and oxynitrides, the interface's own dipole and the other properties are unchecked.", "properties": {"barrier for holes": {"bar": "missed, with an error in a change of 0.63 eV, where 0.5 was allowed and predicting no change gives 1.03", "least_change_taken_as_resolved": "0.65 eV"}}, "failed": {"barrier for electrons": "an error in a change of 1.63 eV, against a bar of 0.50 and 1.60 for predicting no change"}}, "known_limit": "Against 12 measured cases on GaN and SiC, ten of this method's conduction edges were within about 0.8 eV, as often high as low. MgO's was about 3 eV too low, and that of an oxide of Al and Ti 1.5 eV too high. So a change in the barrier for electrons between insulators was no better than predicting none.", "caveats": ["By our own rule, a cell is partly crystallised if its cations' strongest Bragg peak is over half a perfect crystal's. Glassy ones have 0.15 to 0.4 of it, and some lie between.", "The hybrid's gaps of these glasses can miss those of real films by about 2 eV either way. Silica's is 9.9 eV against a measured 8.9 (Afanas'ev and Stesmans, 2000), and MgO's barriers on GaN are 2.3 eV for holes and 0.1 for electrons, against a measured 1.2 and 2.8 (Supardan and colleagues, 2019)."], "quench_ps": 14.4, "partly_crystallised": false, "density_g_cm3": 7.092, "optical_permittivity_zz": 3.906, "gap_ev": {"r2scan": 3.59, "hse06": 4.573, "dielectric_dependent_pbe0": 5.368, "dielectric_dependent_pbe0_with_vibrations": 5.303}, "cations": {"Ga": {"anions_around": 4.429, "median_bond_angstrom": 1.904}, "Hf": {"anions_around": 6.095, "median_bond_angstrom": 2.105}}, "largest_force_left_ev_angstrom": 0.043, "structure_from_learned_potential": {"lattice_angstrom": [[11.373, 0.0, 0.0], [0.0, 11.373, 0.0], [0.0, 0.0, 11.373]], "sites_fractional": [["O", 0.6692, 0.8386, 0.4999], ["Ga", 0.8522, 0.5922, 0.189], ["Ga", 0.3487, 0.1112, 0.9233], ["Ga", 0.33, 0.4161, 0.3734], ["Hf", 0.5312, 0.0362, 0.7148], ["O", 0.4674, 0.2285, 0.9576], ["O", 0.6497, 0.1125, 0.8262], ["O", 0.3816, 0.9932, 0.7974], ["Hf", 0.6739, 0.4684, 0.7558], ["N", 0.0902, 0.4232, 0.095], ["O", 0.5075, 0.6676, 0.2677], ["Hf", 0.9785, 0.4372, 0.9573], ["Ga", 0.6121, 0.1475, 0.9975], ["O", 0.1781, 0.1893, 0.1948], ["O", 0.1244, 0.2147, 0.6531], ["O", 0.5462, 0.4191, 0.3271], ["O", 0.1993, 0.6757, 0.124], ["O", 0.0123, 0.604, 0.9275], ["O", 0.9702, 0.0868, 0.1639], ["Ga", 0.7426, 0.9585, 0.8616], ["Hf", 0.0804, 0.0555, 0.573], ["Hf", 0.036, 0.7627, 0.2119], ["Ga", 0.2303, 0.5062, 0.0965], ["Ga", 0.552, 0.7699, 0.3892], ["O", 0.9157, 0.1668, 0.5618], ["O", 0.562, 0.164, 0.3826], ["Hf", 0.2997, 0.2491, 0.6284], ["O", 0.8668, 0.8578, 0.898], ["O", 0.9475, 0.4249, 0.5369], ["Ga", 0.086, 0.3212, 0.2198], ["O", 0.8584, 0.4842, 0.796], ["Hf", 0.3006, 0.8225, 0.7471], ["O", 0.9468, 0.862, 0.3133], ["O", 0.3883, 0.7927, 0.4126], ["O", 0.499, 0.5123, 0.808], ["O", 0.8957, 0.7236, 0.1029], ["Hf", 0.0546, 0.4822, 0.4108], ["N", 0.1786, 0.3453, 0.3742], ["Hf", 0.5736, 0.2708, 0.5418], ["O", 0.6233, 0.8857, 0.7664], ["Hf", 0.9015, 0.1485, 0.0156], ["O", 0.6602, 0.2575, 0.1333], ["Ga", 0.0799, 0.1826, 0.8107], ["Hf", 0.9234, 0.5682, 0.6524], ["O", 0.4675, 0.7321, 0.6764], ["O", 0.7606, 0.5827, 0.5898], ["O", 0.0672, 0.0771, 0.3924], ["N", 0.7236, 0.3327, 0.4299], ["Hf", 0.4286, 0.979, 0.1835], ["Ga", 0.1399, 0.0599, 0.1], ["O", 0.7429, 0.5804, 0.3014], ["O", 0.4843, 0.9789, 0.5523], ["O", 0.0833, 0.3619, 0.8368], ["O", 0.9554, 0.3438, 0.3221], ["O", 0.7027, 0.6528, 0.8027], ["Ga", 0.8788, 0.2868, 0.4568], ["Hf", 0.4066, 0.5649, 0.6121], ["O", 0.9308, 0.7228, 0.7343], ["O", 0.9075, 0.1996, 0.835], ["O", 0.0557, 0.0221, 0.7477], ["O", 0.7129, 0.3147, 0.6695], ["O", 0.823, 0.9868, 0.7183], ["N", 0.2231, 0.877, 0.5878], ["O", 0.1061, 0.8944, 0.1171], ["Hf", 0.6385, 0.7443, 0.6559], ["O", 0.5644, 0.4737, 0.0694], ["O", 0.9926, 0.8906, 0.566], ["Ga", 0.4836, 0.3946, 0.945], ["Hf", 0.6709, 0.5126, 0.4387], ["Ga", 0.4993, 0.519, 0.2061], ["N", 0.3345, 0.5049, 0.2274], ["O", 0.3627, 0.8204, 0.1689], ["O", 0.7957, 0.0711, 0.3584], ["O", 0.2537, 0.1115, 0.5137], ["O", 0.6601, 0.1094, 0.5868], ["O", 0.5578, 0.6411, 0.5013], ["Ga", 0.3758, 0.6055, 0.8701], ["Hf", 0.8606, 0.6835, 0.914], ["Ga", 0.6415, 0.2763, 0.2932], ["Hf", 0.3171, 0.6872, 0.2844], ["O", 0.073, 0.1323, 0.9683], ["O", 0.285, 0.6385, 0.7318], ["O", 0.557, 0.4485, 0.598], ["O", 0.056, 0.6234, 0.5357], ["N", 0.3231, 0.4705, 0.9552], ["O", 0.1733, 0.8367, 0.8604], ["O", 0.8114, 0.5273, 0.042], ["O", 0.7583, 0.0522, 0.9998], ["O", 0.5361, 0.0256, 0.0627], ["O", 0.5555, 0.9222, 0.3094], ["Ga", 0.2406, 0.3868, 0.8381], ["Ga", 0.2058, 0.1648, 0.3549], ["Ga", 0.1047, 0.7808, 0.5109], ["Hf", 0.8031, 0.1631, 0.6999], ["O", 0.2643, 0.2168, 0.8268], ["O", 0.464, 0.2011, 0.6751], ["O", 0.1604, 0.7496, 0.3546], ["O", 0.3807, 0.7552, 0.9198], ["N", 0.2946, 0.014, 0.0441], ["O", 0.3971, 0.3135, 0.4873], ["Ga", 0.9379, 0.0197, 0.3076], ["Ga", 0.7147, 0.3928, 0.0482], ["O", 0.6525, 0.3651, 0.899], ["O", 0.3008, 0.4164, 0.6851], ["Ga", 0.9558, 0.8886, 0.7358], ["Hf", 0.2478, 0.8298, 0.0202], ["Hf", 0.3392, 0.9491, 0.4701], ["Hf", 0.6544, 0.0111, 0.4313], ["O", 0.3192, 0.5608, 0.4599], ["O", 0.8669, 0.3152, 0.042], ["O", 0.9922, 0.5863, 0.2803], ["O", 0.3213, 0.0431, 0.3139]]}, "structure_after_r2scan": {"lattice_angstrom": [[11.736, 0.052, -0.084], [0.052, 11.231, 0.073], [-0.084, 0.073, 11.225]], "sites_fractional": [["O", 0.6671, 0.8383, 0.5002], ["Ga", 0.8528, 0.5976, 0.1929], ["Ga", 0.356, 0.1129, 0.9225], ["Ga", 0.3223, 0.4148, 0.3752], ["Hf", 0.5338, 0.0361, 0.7146], ["O", 0.4718, 0.2282, 0.9593], ["O", 0.6494, 0.1111, 0.8274], ["O", 0.3874, 0.9941, 0.7958], ["Hf", 0.6726, 0.4639, 0.756], ["N", 0.0905, 0.4277, 0.0925], ["O", 0.5029, 0.6645, 0.2676], ["Hf", 0.9792, 0.4333, 0.9531], ["Ga", 0.6154, 0.1474, 0.9982], ["O", 0.1718, 0.1905, 0.1958], ["O", 0.1313, 0.2058, 0.6568], ["O", 0.553, 0.4187, 0.3265], ["O", 0.2004, 0.6754, 0.1233], ["O", 0.003, 0.6025, 0.9166], ["O", 0.968, 0.0895, 0.1677], ["Ga", 0.7411, 0.9598, 0.8631], ["Hf", 0.0944, 0.0438, 0.5771], ["Hf", 0.0414, 0.7626, 0.2099], ["Ga", 0.2311, 0.5025, 0.0942], ["Ga", 0.5474, 0.7702, 0.3875], ["O", 0.9148, 0.1702, 0.5624], ["O", 0.5639, 0.1646, 0.3774], ["Hf", 0.3035, 0.2477, 0.6322], ["O", 0.8618, 0.8583, 0.9021], ["O", 0.9431, 0.4264, 0.5373], ["Ga", 0.0815, 0.3244, 0.2199], ["O", 0.8534, 0.4773, 0.7956], ["Hf", 0.3067, 0.8253, 0.747], ["O", 0.959, 0.8608, 0.3157], ["O", 0.3877, 0.7927, 0.4136], ["O", 0.4974, 0.5092, 0.8085], ["O", 0.902, 0.7254, 0.1028], ["Hf", 0.0519, 0.4827, 0.4159], ["N", 0.1748, 0.3469, 0.3767], ["Hf", 0.5713, 0.2717, 0.5389], ["O", 0.625, 0.8837, 0.7693], ["Hf", 0.8993, 0.1484, 0.0176], ["O", 0.6658, 0.257, 0.1321], ["Ga", 0.0687, 0.1831, 0.8075], ["Hf", 0.9165, 0.5663, 0.6548], ["O", 0.4709, 0.7325, 0.678], ["O", 0.7573, 0.5794, 0.5901], ["O", 0.0691, 0.0766, 0.3978], ["N", 0.7248, 0.3326, 0.4305], ["Hf", 0.4268, 0.9814, 0.181], ["Ga", 0.1429, 0.0632, 0.0958], ["O", 0.7459, 0.5881, 0.3043], ["O", 0.4844, 0.9769, 0.5527], ["O", 0.086, 0.3629, 0.8336], ["O", 0.9559, 0.3456, 0.3217], ["O", 0.6993, 0.6478, 0.8066], ["Ga", 0.8768, 0.2901, 0.4549], ["Hf", 0.4105, 0.5652, 0.6116], ["O", 0.9119, 0.725, 0.7308], ["O", 0.9048, 0.2028, 0.8326], ["O", 0.045, 0.0194, 0.7499], ["O", 0.7084, 0.3113, 0.6691], ["O", 0.8167, 0.9851, 0.7156], ["N", 0.2231, 0.8833, 0.5844], ["O", 0.1104, 0.8973, 0.1157], ["Hf", 0.6377, 0.7436, 0.658], ["O", 0.5627, 0.4725, 0.0689], ["O", 0.9979, 0.8866, 0.5672], ["Ga", 0.4835, 0.3939, 0.9444], ["Hf", 0.67, 0.516, 0.4363], ["Ga", 0.4947, 0.5147, 0.205], ["N", 0.3354, 0.4993, 0.2261], ["O", 0.3614, 0.8218, 0.1707], ["O", 0.7968, 0.0609, 0.3595], ["O", 0.2583, 0.1127, 0.5142], ["O", 0.658, 0.1075, 0.5853], ["O", 0.5566, 0.6419, 0.5013], ["Ga", 0.3784, 0.6049, 0.8708], ["Hf", 0.8541, 0.6824, 0.9161], ["Ga", 0.6456, 0.2778, 0.2921], ["Hf", 0.3177, 0.6841, 0.2867], ["O", 0.0679, 0.1379, 0.9686], ["O", 0.2919, 0.6415, 0.7294], ["O", 0.5566, 0.4482, 0.5987], ["O", 0.0544, 0.6212, 0.5432], ["N", 0.3228, 0.4693, 0.9544], ["O", 0.1824, 0.84, 0.8563], ["O", 0.8066, 0.5329, 0.0455], ["O", 0.7591, 0.0539, 0.0038], ["O", 0.5356, 0.0261, 0.0629], ["O", 0.5513, 0.9225, 0.3089], ["Ga", 0.2402, 0.3874, 0.8362], ["Ga", 0.2033, 0.1659, 0.3569], ["Ga", 0.1075, 0.7774, 0.5118], ["Hf", 0.8043, 0.1629, 0.6935], ["O", 0.2756, 0.2213, 0.8252], ["O", 0.4672, 0.202, 0.6742], ["O", 0.1632, 0.7407, 0.3563], ["O", 0.3809, 0.7555, 0.9238], ["N", 0.2942, 0.018, 0.0422], ["O", 0.3971, 0.3136, 0.4858], ["Ga", 0.9402, 0.0201, 0.3132], ["Ga", 0.7155, 0.3964, 0.0484], ["O", 0.6534, 0.3619, 0.9009], ["O", 0.2994, 0.4184, 0.6807], ["Ga", 0.9462, 0.8886, 0.7315], ["Hf", 0.2494, 0.8302, 0.0206], ["Hf", 0.3438, 0.9519, 0.4679], ["Hf", 0.6555, 0.0104, 0.4287], ["O", 0.3239, 0.5638, 0.4574], ["O", 0.8674, 0.3182, 0.0418], ["O", 0.9904, 0.5875, 0.2833], ["O", 0.3228, 0.0474, 0.3113]]}, "run_times": ["r²SCAN and HSE06 on the channel's crystal in our DFT code (4 atoms): 11 s on 16 vCPUs (Intel Xeon).", "melt, quench and vibrations of the glass with PET-MAD, 6 runs (112 atoms): 1,540 to 2,683 s each on 4 vCPUs (AMD EPYC, Intel Xeon).", "r²SCAN relaxation of the glass in our DFT code, 6 runs (112 atoms): 340 to 745 s each on 16 vCPUs (AMD EPYC, Intel Xeon).", "levels of the glass in our DFT code, once with HSE06 and twice with dielectric-dependent PBE0, 6 runs (112 atoms): 468 to 1,020 s each on 16 vCPUs (AMD EPYC).", "melt and quench of the insulator on the channel with PET-MAD, 10 runs (294 atoms): 734 to 3,215 s each on 16 vCPUs (AMD EPYC, Intel Xeon).", "r²SCAN relaxation of the stack in our DFT code, 10 runs (384 atoms): 381 to 881 s each on 16 vCPUs (AMD EPYC, Intel Xeon)."]}